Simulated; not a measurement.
{"formula": "Rb2Ag4S3", "space_group": "C2/m", "property": "refractive index and optical absorption", "method": {"name": "r²SCAN by independent particles, moved to HSE06's gap, without excitons, local fields, phonons or spin–orbit coupling", "program": "dft", "known_error": "In our tests on 54 crystals with direct gaps over 1.2 eV, it missed the refractive index measured below the gap by 3% on average, while Abbe numbers were about a quarter too high, and absorption near the edge was often only half the measured."}, "notes": ["The onsets share the error of HSE06's gap. In our tests on 80 compounds of Cu or Ag, HSE06 missed the measured gap by 0.35 eV on average, and was usually too narrow.", "The remaining notes are on the crystal's structure and ground state.", "r²SCAN puts Cu's and Ag's filled d levels too high, so such a compound's gap is typically 0.6 to 1.1 eV too narrow, and can close."], "caution": "Some of these results are doubtful; see the notes after them.", "structure": {"cell": {"a": 18.093, "b": 4.3, "c": 11.851, "beta": 108.39}, "sites": [["Rb", "4i", 0.1688, 0, 0.3407], ["Rb", "4i", 0.3113, 0, 0.1581], ["Ag", "4i", 0.0841, 0, 0.5833], ["Ag", "4i", 0.0873, 0, 0.0079], ["Ag", "4i", 0.4813, 0, 0.8688], ["Ag", "4i", 0.4882, 0, 0.6258], ["S", "4i", 0.0324, 0, 0.7742], ["S", "4i", 0.347, 0, 0.8929], ["S", "4i", 0.3614, 0, 0.4596]], "relaxed_in": "r²SCAN", "starting_structure": "a calculated one from the Materials Project"}, "values": {"refractive_index_at_long_wavelengths": 2.51, "electronic_permittivity": 6.3, "refractive_index_at_589_nm": 2.66, "refractive_index_at_589_nm_by_polarisation": {"along b": 2.58, "nearly perpendicular to the bc plane": 2.61, "at 3° from c": 2.78}, "birefringence_at_long_wavelengths": 0.238, "birefringence_at_589_nm": 0.204, "abbe_number": null, "onset_of_direct_absorption_at_1_per_μm_eV": 0.97, "onset_above_band_gap_eV": 0.03, "onset_of_direct_absorption_at_10_per_μm_eV": 2.45, "direct_absorption_at_589_nm_per_μm": 8.2, "efficiency_of_an_ideal_solar_cell_0.5_μm_thick_by_direct_absorption_percent": 28.1}, "ground_state": {"method": "r²SCAN", "program": "dft", "energy_above_hull_meV_per_atom": 1, "magnetic_order": "none"}, "notes_on_the_results": {"notes": ["Every transition is moved up by 0.50 eV, which makes the least direct gap 0.94 eV, as in HSE06. That is also its band gap.", "The transition across r²SCAN's least direct gap, at Γ, is weak: its Kane energy 2|p|²/m is 0.68 eV, as a mean over polarisations. The first transition at that point whose mean Kane energy is 1 eV or more lies 2.00 eV higher.", "Some polarisation reaches 1 per μm at 0.94 eV, and at 1.68 eV all of them do, a spread of 0.74 eV. The first polarisation lies along b and the last at 31° from a, 90° apart.", "Up to 8 eV, the mean ε₂, smoothed, has peaks of 5.2 at 4.3 eV, 6.1 at 5.4 eV and 4.9 at 6.8 eV.", "Light of 589 nm lies above the direct gap, so the index there is the real part of a complex one, which we haven't tested and which can change fast with the wavelength. The mean index doesn't rise from 656 nm to 486, where it is 2.73 and 2.62, so it has no Abbe number.", "Sunlight (AM1.5G) offers 51.5 mA/cm² above the band gap of 0.94 eV, of which a film 500 nm thick on a mirror, with no reflection at its front, absorbs 46.9. With only the radiative loss of a perfect absorber with that gap, a film's efficiency would be 28.1%. That is as uncertain as the absorption near the edge.", "The shift exceeds the gap that it corrects, so the strength of the absorption near the edge is uncertain."]}, "run_times": {"this_property": ["HSE06 single point with band energies (18 atoms, 60 k-points, bands at 2 k-points): 56 s on 32 vCPUs (AMD EPYC).", "HSE06 single point (18 atoms, 60 k-points): 3.5 min on 32 vCPUs (AMD EPYC).", "r²SCAN single point with independent-particle optics, 2 runs (18 atoms, 96 k-points): 18 s (1 k-point for the optics, 23 empty bands) and 8.8 min (81 empty bands) on 16 vCPUs (AMD EPYC).", "Together these used 4.8 vCPU-hours."]}}